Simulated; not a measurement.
{"formula": "Ba2ScMg2Bi4", "space_group": "C2/m", "property": "plasma frequency and Fermi velocity", "method": {"name": "r²SCAN+rVV10", "program": "The DFT code and BoltzTraP2 26.3.1", "known_error": "In our tests on 28 metals, its plasma frequencies missed the measured ones by 13% in the median and were mostly too high, most of all in the magnets Fe and FeSn, at 1.7 and 2.6 times the measured."}, "notes": ["BoltzTraP2 interpolated the bands from 531 irreducible k-points. The sums over the Fermi surface are at 300 K, without spin–orbit coupling. The plasma frequency is Drude's, unscreened. All electrons are taken to have one mean free path λ, which isn't calculated. Correlations that make electrons heavier are left out."], "caution": "Some of these results are doubtful; see the notes after them.", "structure": {"cell": {"a": 16.731, "b": 4.802, "c": 7.675, "beta": 108.99}, "sites": [["Ba", "4i", 0.1344, 0, 0.5893], ["Sc", "2a", 0, 0, 0], ["Mg", "4i", 0.33, 0, 0.0093], ["Bi", "4i", 0.2002, 0, 0.2034], ["Bi", "4i", 0.4986, 0, 0.7427]], "relaxed_in": "r²SCAN+rVV10", "starting_structure": "a calculated one from the Alexandria database"}, "values": {"plasma_frequency_eV": 2.3, "rms_fermi_velocity_1e5_m_per_s": 6.53, "resistivity_times_mean_free_path_1e-16_ohm_m2": 65.5, "lowest_plasma_frequency_eV": 0.84, "highest_plasma_frequency_eV": 3.75, "resistivity_times_mean_free_path_along_best_axis_1e-16_ohm_m2": 26.4, "resistivity_times_mean_free_path_along_worst_axis_1e-16_ohm_m2": 328}, "ground_state": {"method": "r²SCAN+rVV10", "program": "dft", "energy_above_hull_meV_per_atom": 27, "magnetic_order": "none"}, "notes_on_the_results": {"notes": ["The plasma frequency is 3.75 eV along c, 1.02 normal to the bc plane and 0.84 along b, with a root mean square of 2.30. On their own k-mesh, these sums have 0.15 states per eV and atom at the Fermi level.", "The resistivity times λ is 26.4 × 10⁻¹⁶ Ω m² at 2° from c, 207 at 2° from the normal to the bc plane and 328 along b, with a harmonic mean of 65.5.", "Its free electrons move almost only along one direction. Such a metal often opens a gap by a Peierls distortion, which needs a larger cell or less symmetry than the relaxation allows.", "The remaining notes are on the crystal's structure and ground state.", "Spin–orbit coupling takes the ground state's density of states at the Fermi level from 0.16 to 0.21 per eV per atom."]}, "run_times": {"this_property": ["r²SCAN+rVV10 single point with band energies, 5 runs (9 atoms, 160 k-points): from 10 s (bands at 80 k-points) to 24 s (bands at 320 k-points) on 16 vCPUs (AMD EPYC), summing to 94 s.", "BoltzTraP2, band interpolation and Boltzmann transport, 3 runs (9 atoms, 3 bands): from 3 s (80 irreducible k-points) to 4 s (531 irreducible k-points) on 4 vCPUs (AMD EPYC), summing to 10 s.", "Together these used 26 vCPU-minutes."]}}